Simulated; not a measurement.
{"formula": "ZrW2O8", "space_group": "P-3m1", "property": "vacancy", "of": {"defect": "Zr vacancy", "charge": 0}, "method": {"name": "r²SCAN+rVV10 supercell, relaxed in a fixed cell", "program": "dft", "known_error": "In 25 pure metals the vacancy's energy was 0.3 eV from the measured one on average and up to 1.1 eV off, and five vacancies other than O's in compounds with a gap were 0.2 to 1.1 eV too low; no alloy or metallic compound was checked, and of magnetic compounds only two oxides, whose O vacancies were 0.3 and 0.9 eV too high."}, "notes": ["Only the neutral defect was calculated, though in a crystal with a gap a charged one may cost less.", "The values leave out spin–orbit coupling.", "The remaining notes are on the crystal's structure and ground state.", "In a wide-gap oxide of Ti, V, Nb, Ta, Mo or W, the gap in r²SCAN+rVV10 is typically 0 to 15% below the measured edge of absorption, by our tests."], "caution": "Some of these results are doubtful; see the notes after them.", "structure": {"cell": {"a": 5.955, "c": 5.417}, "sites": [["Zr", "1a", 0, 0, 0], ["W", "2d", "1/3", "2/3", 0.3132], ["O", "2d", "1/3", "2/3", 0.631], ["O", "6i", 0.1675, 0.8325, 0.2133]], "relaxed_in": "r²SCAN+rVV10", "starting_structure": "a calculated one from the Alexandria database"}, "values": {"formation_energy_with_its_atom_put_in_its_element_eV": null, "element_as": null, "change_of_net_moment_muB": null}, "ground_state": {"method": "r²SCAN+rVV10", "program": "dft", "energy_above_hull_meV_per_atom": 82, "magnetic_order": "none"}, "notes_on_the_results": {"notes": ["Those differ slightly, which adds to the error of any difference between the runs, and can by itself fail a check.", "Its energy isn't settled. Of the 23 atoms over 5.1 Å away, it moves 4 by more than the 0.5 Å that is allowed. The largest such move is Zr's 0.92 Å, so the supercell may be too small for it, or the crystal unstable. With the atom put back, the supercell doesn't return to the crystal's state, but stays 1.19 eV above it. In a supercell of 66 atoms that repeats every 10.3 Å, the calculation gave 13.47 eV for the vacancy, against ω-Zr (space group P6/mmm, lower in r²SCAN+rVV10 than its usual form). Relaxed again without the vacancy, the supercell stays 1.19 eV above the undistorted crystal, so the vacancy is set against the undistorted one, with only 0.05 eV taken off for that. The cell's net moment changed by 2.00 μB. A lone vacancy's energy in this crystal may be very different, so nothing here counts as a value. A learned potential (PET-OMat) gave DFT its first guess. Five further starting structures for DFT had a new bond or two between the vacancy's anions, or one anion moved into the empty site. Those gave no clearly lower form.", "The remaining notes are on the crystal's structure and ground state.", "The crystal's relaxation moved far from the starting structure.", "Another structure of this formula, one built by analogy with a form of ZrMo₂O₈, in space group C2/m, lies 20 meV per atom below the crystal."]}, "run_times": {"this_property": ["The learned potential PET-OMat, relaxations of a supercell with a vacancy (65 atoms, 1 defect position): 3.3 min on 16 vCPUs (AMD EPYC).", "r²SCAN+rVV10 relaxation in a fixed cell, 11 runs (2×2×2 k-mesh): from 16 s (65 atoms, 7 steps) to 1.8 min (65 atoms, spin-polarised, 13 steps) on 16 vCPUs (AMD EPYC), summing to 12 min.", "r²SCAN+rVV10 single point, 20 runs: from 15 s (65 atoms, 2×2×2 k-mesh, spin-polarised) to 83 s (65 atoms, 3×3×3 k-mesh, spin-polarised) on 16 vCPUs, summing to 12 min.", "r²SCAN+rVV10 single point (11 atoms, 162 k-points): 7 s on 4 vCPUs (AMD EPYC).", "r²SCAN+rVV10 single point, 2 runs (65 atoms, 2×2×2 k-mesh, spin-polarised): 2.2 to 3.3 min each on 16 vCPUs (AMD EPYC).", "Together these used 8.5 vCPU-hours.", "Its runs, timed or not, include those on the perfect crystal, but not any shared ones behind its element's energy."]}}